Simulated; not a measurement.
{"formula": "CoS2", "space_group": "Pnma", "property": "effective masses", "method": {"name": "r²SCAN without spin–orbit coupling or phonons, as the bare bands' conductivity masses, averaged over each edge's carriers at 300 K", "program": "The DFT code and BoltzTraP2 26.3.1"}, "notes": ["A carrier's mass is the harmonic mean over directions.", "The distance to the next band is the least at one k-point, among the states within 0.1 eV of the edge.", "Coordinates of k are in the reciprocal axes of the conventional cell."], "caution": "Some of these results are doubtful; see the notes after them.", "values": {"electron_mass_mₑ": 1.3, "electron_masses_by_direction_mₑ": {"along c": 1.0, "along a": 1.3, "along b": 1.9}, "electron_density_of_states_mass_mₑ": 3.2, "effective_density_of_conduction_states_at_300_K_per_cm3": 1.4e+20, "conduction_bottom_at": "near k = (0, 0.39, 0.41)", "distance_to_the_next_conduction_band_eV": 0.0, "hole_mass_mₑ": 3.0, "hole_masses_by_direction_mₑ": {"along b": 2.5, "along c": 3.0, "along a": 3.7}, "hole_density_of_states_mass_mₑ": 4.8, "effective_density_of_valence_states_at_300_K_per_cm3": 2.7e+20, "valence_top_at": "near k = (0, 0.12, 0)", "distance_to_the_next_valence_band_eV": 0.0}, "structure": {"cell": {"a": 19.136, "b": 3.349, "c": 5.447}, "sites": [["Co", "4c", 0.0759, 0.25, 0.0709], ["Co", "4c", 0.3039, 0.25, 0.0444], ["S", "4c", 0.1236, 0.25, 0.4418], ["S", "4c", 0.2649, 0.25, 0.6661], ["S", "4c", 0.3576, 0.25, 0.4267], ["S", "4c", 0.4924, 0.25, 0.717]], "relaxed_in": "r²SCAN", "starting_structure": "a guess, made by putting other elements into another crystal's structure, and relaxing or resizing it with learned potentials"}, "ground_state": {"method": "r²SCAN", "program": "dft", "energy_above_hull_meV_per_atom": 34, "magnetic_order": "none"}, "notes_on_the_results": {"notes": ["The gap of these bands, 0.13 eV, is well under HSE06's with spin–orbit coupling, 0.84, but HSE06 can overstate the gaps of such compounds, so either may be the nearer.", "The remaining notes are on the crystal's structure and ground state.", "The crystal lies 34 meV per atom above another structure of this formula, a measured one (COD 9007682) in space group Pa-3.", "In r²SCAN, a gap as narrow as this crystal's is often half the real one, or less."], "on_the_method": {"known_error": "We have no test on bands as narrow as its holes', whose masses depend strongly on the functional, and whose real carriers often hop as small polarons."}}, "run_times": {"this_property": ["r²SCAN single point with band energies, 6 runs (24 atoms, 60 k-points): from 13 s (bands at 44 k-points) to 85 s (bands at 320 k-points) on 16 vCPUs, summing to 4.3 min.", "r²SCAN single point with band energies (24 atoms, 60 k-points, bands at 2 k-points): 30 s on 4 vCPUs (Intel Xeon).", "BoltzTraP2, band interpolation and Boltzmann transport (24 atoms, 7 bands, 730 irreducible k-points): 19 s on 4 vCPUs (AMD EPYC).", "Together these used 73 vCPU-minutes."]}}